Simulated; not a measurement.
{"formula": "Na2LiZnBr5", "space_group": "Cmc2_1", "property": "electric field gradients and quadrupole couplings", "method": {"name": "r²SCAN+rVV10", "program": "dft", "known_error": "In our tests on 74 crystals, 83 quadrupole couplings of various elements lay typically 10% from the measured ones, and within 25% four times in five, though small ones can be far off."}, "notes": ["The gradients are for atoms at rest. Vzz is the tensor's principal value of largest size. A coupling is the size of eQVzz/h, for the isotope's tabulated quadrupole moment Q (Stone, IAEA, INDC(NDS)-0833, 2021). A site's number counts its element's sites in the structure's order.", "The remaining notes are on the crystal's structure and ground state.", "The gap of a halide in r²SCAN+rVV10 is typically 25 to 35% too narrow, by our tests."], "caution": "Some of these results are doubtful; see the notes after them.", "values": {"sites": {"Na1": {"Vzz_1e21_V_per_m2": 0.48, "asymmetry": 0.03, "isotope": "23Na", "quadrupole_coupling_size_MHz": 1.21, "highest_NQR_line_MHz": 0.605}, "Na2": {"Vzz_1e21_V_per_m2": -0.174, "asymmetry": 0.33, "isotope": "23Na", "quadrupole_coupling_size_MHz": 0.437, "highest_NQR_line_MHz": 0.223}, "Li": {"Vzz_1e21_V_per_m2": 0.059, "asymmetry": 0.32, "isotope": "7Li", "quadrupole_coupling_size_MHz": 0.057, "highest_NQR_line_MHz": 0.029}, "Zn": {"Vzz_1e21_V_per_m2": -1.9, "asymmetry": 0.25, "isotope": "67Zn", "quadrupole_coupling_size_MHz": 5.62, "highest_NQR_line_MHz": 1.66}, "Br1": {"Vzz_1e21_V_per_m2": -22.3, "asymmetry": 0.93, "Vzz_axis": "at 88° to its shortest bond (to Zn)", "isotope": "79Br", "quadrupole_coupling_size_MHz": 167, "highest_NQR_line_MHz": 94.5}, "Br2": {"Vzz_1e21_V_per_m2": -5.73, "asymmetry": 0.1, "Vzz_axis": "at 76° to its shortest bond (to Li)", "isotope": "79Br", "quadrupole_coupling_size_MHz": 42.7, "highest_NQR_line_MHz": 21.4}, "Br3": {"Vzz_1e21_V_per_m2": 5.0, "asymmetry": 0.46, "Vzz_axis": "at 76° to its shortest bond (to Li)", "isotope": "79Br", "quadrupole_coupling_size_MHz": 37.3, "highest_NQR_line_MHz": 19.3}, "Br4": {"Vzz_1e21_V_per_m2": 17.9, "asymmetry": 0.13, "Vzz_axis": "towards a neighbouring Zn", "isotope": "79Br", "quadrupole_coupling_size_MHz": 134, "highest_NQR_line_MHz": 67.1}, "Br5": {"Vzz_1e21_V_per_m2": 20.6, "asymmetry": 0.22, "Vzz_axis": "towards a neighbouring Zn", "isotope": "79Br", "quadrupole_coupling_size_MHz": 153, "highest_NQR_line_MHz": 77.3}}}, "structure": {"cell": {"a": 3.928, "b": 18.466, "c": 12.531}, "sites": [["Na", "4a", 0, 0.1326, 0], ["Na", "4a", 0, 0.1364, 0.3551], ["Li", "4a", 0, 0.2171, 0.7127], ["Zn", "4a", 0, 0.438, 0.1047], ["Br", "4a", 0, 0.0409, 0.7135], ["Br", "4a", 0, 0.2988, 0.3471], ["Br", "4a", 0, 0.3534, 0.6818], ["Br", "4a", 0, 0.3138, 0.0461], ["Br", "4a", 0, 0.4959, 0.4441]], "relaxed_in": "r²SCAN+rVV10", "starting_structure": "a calculated one from the Alexandria database"}, "ground_state": {"method": "r²SCAN+rVV10", "program": "dft", "energy_above_hull_meV_per_atom": 37, "magnetic_order": "none"}, "notes_on_the_results": {"notes": ["By Löwdin's projections, Br1's p orbital along the axis of Vzz holds 1.95 electrons, and the two across it 1.81 each on average; Br4's p orbital along the axis of Vzz holds 1.80 electrons, and the two across it 1.93 each on average; Br5's p orbital along the axis of Vzz holds 1.78 electrons, and the two across it 1.94 each on average. These counts move charge from anions to cations, so they compare only between sites with like neighbours, and to about 0.03 electron. In our tests an imbalance of under 0.2 electron followed the gradient poorly.", "Where the asymmetry is near 1, Vzz's sign and axis say little.", "The remaining notes are on the crystal's structure and ground state.", "The crystal's relaxation moved far from the starting structure."]}, "run_times": {"this_property": ["r²SCAN+rVV10 single point with electric field gradients (18 atoms, 80 k-points): 18 s on 16 vCPUs (Intel Xeon).", "r²SCAN+rVV10 single point (18 atoms, 80 k-points): 29 s on 16 vCPUs (Intel Xeon).", "Together these used 13 vCPU-minutes."]}}